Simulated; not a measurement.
{"material": "amorphous SiO₂ on GaP", "family": "amorphous insulators on silicon, germanium and other cubic channels", "design": {"channel": "GaP", "host": "Si", "guest": null, "share": 0.1, "nitrogen": 0}, "what": "one periodic stack of amorphous SiO₂ and GaP(001), with two interfaces", "formula": "Ga48O102P40Si45", "method": "A stack is periodic, with two abrupt interfaces on GaP(001), and has no native oxide, interlayer, hydrogen or fixed charge. Both of the channel's faces end in Ga. The insulator has just enough extra anions to take the electrons of the faces' cut bonds. The insulator was melted and quenched between the faces by the learned potential PET-MAD, with every mass set to 25 u, under restraints that keep the channel whole, its back bonds free of anions, the anions apart and the film unpolarised. Then r²SCAN relaxed it for up to about eight steps at one k-point, with the channel's inner planes held, and lined up the two sides by the potentials at their atoms. The insulator's edges are medians over 6 cells of the glass alone, which PET-MAD quenched and r²SCAN relaxed. They are from PBE0 with 1/ε∞ of exact exchange, in one snapshot of PET-MAD's zero-point and 300 K vibrations. The channel's edges are HSE06's at r²SCAN's lattice, with the valence edge raised as spin–orbit coupling raises r²SCAN's. The code is our DFT code, but for the channel's lattice and spin–orbit shift and the glass's ε∞, which are VASP's.", "check_against_measurements": {"summary": "This method failed its check, against internal photoemission from one group on 12 channels and photoemission from seven groups on silicon. Between channels, a change in the insulator's conduction edge over the channel's valence edge was 0.68 eV off (root mean square), where 0.5 was allowed and predicting no change gives 0.70. A change of insulator was 0.69 eV off for electrons, against 0.64, and 0.87 for holes, against 0.92. Without silica, both were about twice as far off as predicting no change. Against internal photoemission, the conduction edges of insulators other than silica lay 0.5 eV too low on silicon, on average, and 0.5 eV too high on germanium. Barriers for holes were 0.7 eV too high on average, and Al₂O₃'s and HfO₂'s on silicon 0.9 to 2.3 eV too high. Nine of the alloy channels weren't compared, SiGe among them. The channel's gap, which the barrier for electrons subtracts, is unchecked, as are the density, the permittivity and the bonds.", "properties": {}}, "caveats": ["The potential feels no long-range field, and it sets where the ions near the interface end up, and so the interface's dipole. Melting eight pairs again in r²SCAN moved their mean barriers by up to 0.7 eV, and the standard errors leave that out.", "A stack has a gap if r²SCAN gives it over 0.3 eV at its one k-point. The others are averaged in, and the mean is unsound if they are the majority.", "By our own rule, a cell is partly crystallised if its cations' strongest Bragg peak is over half a perfect crystal's. Glassy ones have 0.15 to 0.4 of it, and some lie between.", "The hybrid's gaps of these glasses can miss those of real films by about 2 eV either way. Silica's is 9.9 eV against a measured 8.9 (Afanas'ev and Stesmans, 2000)."], "this_stack": {"electron_barrier_ev": 3.898, "hole_barrier_ev": 3.695, "r2scan_gap_at_one_k_point_ev": 1.428}, "mean_of_all_stacks": {"electron_barrier_ev": 3.518, "hole_barrier_ev": 4.075, "percent_with_a_gap": 100.0}, "partly_crystallised": false, "strongest_bragg_peak_of_the_cations": 0.183, "mean_atom_of_the_channel_faces": {"bonds_to_insulator_anions": 2.0, "bonds_to_insulator_cations": 0.062, "bonds_along_the_face": 0.0, "share_with_under_four_bonds": 0.125}, "largest_force_left_ev_angstrom": 0.034, "quench_ps": 13.8, "structure_from_learned_potential": {"lattice_angstrom": [[10.9, 0.0, 0.0], [0.0, 10.9, 0.0], [0.0, 0.0, 32.38]], "sites_fractional": [["Ga", 0.0071, 0.974, 0.4237], ["Ga", 0.1937, 0.2012, 0.4414], ["Ga", 0.0191, 0.5111, 0.423], ["Ga", 0.256, 0.7436, 0.4164], ["Ga", 0.4689, 0.9728, 0.4252], ["Ga", 0.7606, 0.2408, 0.4088], ["Ga", 0.5291, 0.4822, 0.4278], ["Ga", 0.7933, 0.7763, 0.4282], ["P", 0.1346, 0.3671, 0.385], ["P", 0.359, 0.1199, 0.3855], ["P", 0.1266, 0.8642, 0.3759], ["P", 0.3961, 0.6175, 0.3832], ["P", 0.6243, 0.3657, 0.3758], ["P", 0.8931, 0.1117, 0.3766], ["P", 0.6258, 0.8676, 0.3849], ["P", 0.8795, 0.6263, 0.3807], ["Ga", 0.0069, 0.2564, 0.3377], ["Ga", 0.2513, 0.0001, 0.3375], ["Ga", 0.997, 0.7445, 0.3354], ["Ga", 0.2542, 0.4967, 0.3406], ["Ga", 0.4879, 0.2388, 0.3383], ["Ga", 0.7465, 0.9944, 0.3386], ["Ga", 0.5054, 0.7505, 0.3386], ["Ga", 0.7532, 0.5018, 0.3371], ["P", 0.125, 0.125, 0.2945], ["P", 0.375, 0.375, 0.2945], ["P", 0.125, 0.625, 0.2945], ["P", 0.375, 0.875, 0.2945], ["P", 0.625, 0.125, 0.2945], ["P", 0.875, 0.375, 0.2945], ["P", 0.625, 0.625, 0.2945], ["P", 0.875, 0.875, 0.2945], ["Ga", 0.0, 0.0, 0.2525], ["Ga", 0.25, 0.25, 0.2525], ["Ga", 0.0, 0.5, 0.2525], ["Ga", 0.25, 0.75, 0.2525], ["Ga", 0.5, 0.0, 0.2525], ["Ga", 0.75, 0.25, 0.2525], ["Ga", 0.5, 0.5, 0.2525], ["Ga", 0.75, 0.75, 0.2525], ["P", 0.125, 0.375, 0.2104], ["P", 0.375, 0.125, 0.2104], ["P", 0.125, 0.875, 0.2104], ["P", 0.375, 0.625, 0.2104], ["P", 0.625, 0.375, 0.2104], ["P", 0.875, 0.125, 0.2104], ["P", 0.625, 0.875, 0.2104], ["P", 0.875, 0.625, 0.2104], ["Ga", 0.0, 0.25, 0.1683], ["Ga", 0.25, 0.0, 0.1683], ["Ga", 0.0, 0.75, 0.1683], ["Ga", 0.25, 0.5, 0.1683], ["Ga", 0.5, 0.25, 0.1683], ["Ga", 0.75, 0.0, 0.1683], ["Ga", 0.5, 0.75, 0.1683], ["Ga", 0.75, 0.5, 0.1683], ["P", 0.125, 0.125, 0.1262], ["P", 0.375, 0.375, 0.1262], ["P", 0.125, 0.625, 0.1262], ["P", 0.375, 0.875, 0.1262], ["P", 0.625, 0.125, 0.1262], ["P", 0.875, 0.375, 0.1262], ["P", 0.625, 0.625, 0.1262], ["P", 0.875, 0.875, 0.1262], ["Ga", 0.0039, 0.0048, 0.0819], ["Ga", 0.2541, 0.2496, 0.0848], ["Ga", 0.9965, 0.5028, 0.0861], ["Ga", 0.2455, 0.7558, 0.086], ["Ga", 0.4982, 0.0063, 0.085], ["Ga", 0.7511, 0.2511, 0.0828], ["Ga", 0.4968, 0.502, 0.0851], ["Ga", 0.7524, 0.7455, 0.0895], ["P", 0.1282, 0.3817, 0.0456], ["P", 0.3859, 0.1394, 0.041], ["P", 0.1306, 0.8751, 0.0399], ["P", 0.3662, 0.6294, 0.0427], ["P", 0.6216, 0.3821, 0.0431], ["P", 0.8839, 0.1358, 0.0366], ["P", 0.64, 0.8756, 0.05], ["P", 0.8658, 0.6265, 0.0472], ["Ga", 0.9918, 0.2939, 0.9982], ["Ga", 0.2656, 0.005, 0.0026], ["Ga", 0.9796, 0.7543, 0.0054], ["Ga", 0.2093, 0.5323, 0.0026], ["Ga", 0.5272, 0.2573, 0.9928], ["Ga", 0.782, 0.971, 0.0043], ["Ga", 0.4873, 0.78, 0.0157], ["Ga", 0.7401, 0.5105, 0.0019], ["O", 0.3065, 0.7587, 0.7], ["Si", 0.3742, 0.4688, 0.9271], ["O", 0.4939, 0.072, 0.5467], ["Si", 0.2432, 0.4359, 0.8473], ["O", 0.825, 0.8481, 0.6203], ["O", 0.5323, 0.6188, 0.5442], ["O", 0.3128, 0.142, 0.8914], ["O", 0.8994, 0.2597, 0.736], ["O", 0.1061, 0.3554, 0.7536], ["O", 0.2911, 0.6052, 0.5759], ["O", 0.282, 0.5481, 0.9531], ["Si", 0.5998, 0.6879, 0.7694], ["Si", 0.8727, 0.5767, 0.5699], ["O", 0.6167, 0.0476, 0.6368], ["O", 0.9645, 0.667, 0.6522], ["O", 0.7207, 0.0971, 0.7481], ["O", 0.5335, 0.2486, 0.754], ["O", 0.7954, 0.167, 0.5972], ["O", 0.421, 0.9138, 0.985], ["O", 0.1405, 0.8103, 0.4978], ["Si", 0.8656, 0.6189, 0.7816], ["Si", 0.6624, 0.6144, 0.6369], ["Si", 0.1933, 0.7175, 0.7287], ["Si", 0.1945, 0.2598, 0.7764], ["O", 0.8042, 0.6764, 0.473], ["O", 0.2645, 0.333, 0.8136], ["O", 0.5558, 0.994, 0.4716], ["O", 0.6981, 0.4564, 0.8967], ["Si", 0.5215, 0.9051, 0.7945], ["Si", 0.1689, 0.8353, 0.8574], ["O", 0.5523, 0.8956, 0.9213], ["O", 0.7113, 0.1006, 0.5233], ["Si", 0.4126, 0.2287, 0.9126], ["O", 0.1387, 0.6267, 0.4473], ["O", 0.1129, 0.578, 0.5297], ["O", 0.4034, 0.4108, 0.4541], ["Si", 0.6193, 0.8597, 0.878], ["Si", 0.5259, 0.9917, 0.9567], ["Si", 0.4802, 0.0142, 0.6526], ["Si", 0.0127, 0.5892, 0.8641], ["O", 0.5336, 0.6897, 0.7248], ["O", 0.5757, 0.5067, 0.6531], ["O", 0.4876, 0.656, 0.8019], ["O", 0.0833, 0.1122, 0.8828], ["O", 0.7669, 0.2083, 0.8933], ["O", 0.6579, 0.4881, 0.4636], ["O", 0.6407, 0.2786, 0.6509], ["Si", 0.8299, 0.1191, 0.551], ["Si", 0.8279, 0.8472, 0.5698], ["Si", 0.0575, 0.559, 0.6658], ["O", 0.6431, 0.8293, 0.7802], ["O", 0.915, 0.2261, 0.5292], ["Si", 0.341, 0.6713, 0.8094], ["O", 0.4309, 0.804, 0.5575], ["O", 0.9003, 0.0918, 0.835], ["O", 0.9071, 0.604, 0.8303], ["O", 0.3117, 0.3851, 0.8902], ["Si", 0.6358, 0.5856, 0.9134], ["O", 0.2514, 0.6571, 0.7706], ["O", 0.2918, 0.7915, 0.8344], ["Si", 0.6185, 0.1523, 0.7779], ["Si", 0.1512, 0.5275, 0.58], ["O", 0.7169, 0.6037, 0.7785], ["O", 0.1623, 0.5477, 0.6323], ["O", 0.3268, 0.8773, 0.4519], ["O", 0.0898, 0.7151, 0.8709], ["O", 0.0585, 0.6053, 0.9803], ["O", 0.5237, 0.0499, 0.794], ["O", 0.275, 0.9797, 0.5313], ["O", 0.1163, 0.6088, 0.7093], ["O", 0.4628, 0.125, 0.9481], ["Si", 0.5209, 0.37, 0.6501], ["O", 0.7932, 0.2455, 0.4621], ["Si", 0.5691, 0.751, 0.567], ["O", 0.3877, 0.9934, 0.6139], ["O", 0.8861, 0.9787, 0.5559], ["O", 0.4163, 0.8665, 0.7611], ["O", 0.404, 0.3623, 0.5347], ["O", 0.4961, 0.892, 0.6809], ["Si", 0.1721, 0.6632, 0.4957], ["O", 0.9938, 0.509, 0.586], ["O", 0.9007, 0.7219, 0.5588], ["O", 0.1013, 0.4712, 0.8554], ["Si", 0.7827, 0.5355, 0.4834], ["O", 0.7359, 0.682, 0.6746], ["O", 0.4366, 0.1148, 0.6877], ["O", 0.1994, 0.3857, 0.577], ["O", 0.5415, 0.231, 0.4858], ["O", 0.3226, 0.657, 0.498], ["O", 0.9069, 0.7578, 0.769], ["O", 0.0754, 0.3692, 0.9532], ["O", 0.655, 0.3041, 0.958], ["Si", 0.1978, 0.059, 0.9088], ["O", 0.7172, 0.9729, 0.8689], ["O", 0.6464, 0.0394, 0.9796], ["O", 0.9401, 0.0151, 0.7455], ["Si", 0.5751, 0.0983, 0.5057], ["Si", 0.719, 0.1553, 0.6396], ["Si", 0.4248, 0.23, 0.7189], ["Si", 0.9617, 0.8664, 0.7382], ["O", 0.8788, 0.432, 0.9794], ["O", 0.5812, 0.7214, 0.6159], ["O", 0.1894, 0.0741, 0.9585], ["O", 0.0843, 0.9292, 0.8308], ["O", 0.4887, 0.5514, 0.9139], ["O", 0.4282, 0.3473, 0.6126], ["O", 0.9118, 0.4468, 0.4689], ["O", 0.6863, 0.1892, 0.821], ["Si", 0.4125, 0.3058, 0.4886], ["Si", 0.8498, 0.1222, 0.7247], ["O", 0.4049, 0.3355, 0.9527], ["O", 0.6724, 0.6077, 0.9618], ["O", 0.1376, 0.0284, 0.4605], ["O", 0.8824, 0.8633, 0.9795], ["O", 0.1081, 0.8373, 0.7383], ["Si", 0.6677, 0.3117, 0.9082], ["Si", 0.2245, 0.9304, 0.4873], ["O", 0.1181, 0.1529, 0.8007], ["O", 0.2978, 0.2115, 0.7449], ["O", 0.317, 0.5602, 0.8414], ["O", 0.8827, 0.9012, 0.4484], ["O", 0.5335, 0.2714, 0.888], ["O", 0.9186, 0.5011, 0.7576], ["Si", 0.33, 0.3197, 0.5755], ["Si", 0.0466, 0.0737, 0.8351], ["Si", 0.9203, 0.2874, 0.4827], ["O", 0.438, 0.3529, 0.692], ["O", 0.6861, 0.8312, 0.5531], ["Si", 0.3617, 0.0469, 0.5664], ["O", 0.9506, 0.5553, 0.9091], ["Si", 0.7661, 0.1116, 0.8542], ["O", 0.3017, 0.2093, 0.4827], ["Si", 0.4397, 0.8028, 0.7145], ["Si", 0.854, 0.7611, 0.6592], ["O", 0.2124, 0.9131, 0.8985], ["O", 0.8191, 0.1218, 0.676], ["Si", 0.9767, 0.3875, 0.731], ["O", 0.0451, 0.2552, 0.4609], ["Si", 0.3857, 0.6614, 0.5436], ["O", 0.8912, 0.8531, 0.6955], ["O", 0.5134, 0.8694, 0.8437], ["O", 0.2959, 0.1755, 0.5769], ["Si", 0.9924, 0.4933, 0.9515], ["O", 0.9913, 0.4328, 0.6837], ["O", 0.7995, 0.5111, 0.5322], ["O", 0.6603, 0.7146, 0.8873], ["O", 0.7682, 0.5679, 0.6061]]}, "structure_after_r2scan": {"lattice_angstrom": [[10.9, 0.0, 0.0], [0.0, 10.9, 0.0], [0.0, 0.0, 32.38]], "sites_fractional": [["Ga", 0.0015, 0.9805, 0.4198], ["Ga", 0.1822, 0.2087, 0.4373], ["Ga", 0.0123, 0.5132, 0.4211], ["Ga", 0.2513, 0.7448, 0.4147], ["Ga", 0.4635, 0.9731, 0.4222], ["Ga", 0.753, 0.242, 0.4067], ["Ga", 0.5239, 0.4875, 0.4239], ["Ga", 0.7897, 0.7773, 0.4252], ["P", 0.1308, 0.3703, 0.3836], ["P", 0.356, 0.1223, 0.3837], ["P", 0.1232, 0.8652, 0.3741], ["P", 0.3923, 0.6206, 0.3814], ["P", 0.6187, 0.3664, 0.3733], ["P", 0.8892, 0.1164, 0.3746], ["P", 0.6221, 0.8677, 0.3836], ["P", 0.8755, 0.6263, 0.3784], ["Ga", 0.0062, 0.2575, 0.3369], ["Ga", 0.2505, 0.9996, 0.3369], ["Ga", 0.9959, 0.7437, 0.3346], ["Ga", 0.2537, 0.4975, 0.34], ["Ga", 0.4854, 0.2362, 0.3373], ["Ga", 0.7448, 0.9943, 0.3382], ["Ga", 0.504, 0.7511, 0.3375], ["Ga", 0.7508, 0.5002, 0.3364], ["P", 0.125, 0.125, 0.2945], ["P", 0.375, 0.375, 0.2945], ["P", 0.125, 0.625, 0.2945], ["P", 0.375, 0.875, 0.2945], ["P", 0.625, 0.125, 0.2945], ["P", 0.875, 0.375, 0.2945], ["P", 0.625, 0.625, 0.2945], ["P", 0.875, 0.875, 0.2945], ["Ga", 0.0, 0.0, 0.2525], ["Ga", 0.25, 0.25, 0.2525], ["Ga", 0.0, 0.5, 0.2525], ["Ga", 0.25, 0.75, 0.2525], ["Ga", 0.5, 0.0, 0.2525], ["Ga", 0.75, 0.25, 0.2525], ["Ga", 0.5, 0.5, 0.2525], ["Ga", 0.75, 0.75, 0.2525], ["P", 0.125, 0.375, 0.2104], ["P", 0.375, 0.125, 0.2104], ["P", 0.125, 0.875, 0.2104], ["P", 0.375, 0.625, 0.2104], ["P", 0.625, 0.375, 0.2104], ["P", 0.875, 0.125, 0.2104], ["P", 0.625, 0.875, 0.2104], ["P", 0.875, 0.625, 0.2104], ["Ga", 0.0, 0.25, 0.1683], ["Ga", 0.25, 0.0, 0.1683], ["Ga", 0.0, 0.75, 0.1683], ["Ga", 0.25, 0.5, 0.1683], ["Ga", 0.5, 0.25, 0.1683], ["Ga", 0.75, 0.0, 0.1683], ["Ga", 0.5, 0.75, 0.1683], ["Ga", 0.75, 0.5, 0.1683], ["P", 0.125, 0.125, 0.1262], ["P", 0.375, 0.375, 0.1262], ["P", 0.125, 0.625, 0.1262], ["P", 0.375, 0.875, 0.1262], ["P", 0.625, 0.125, 0.1262], ["P", 0.875, 0.375, 0.1262], ["P", 0.625, 0.625, 0.1262], ["P", 0.875, 0.875, 0.1262], ["Ga", 0.0009, 0.0061, 0.0809], ["Ga", 0.2518, 0.2513, 0.0838], ["Ga", 0.9943, 0.5037, 0.0854], ["Ga", 0.2441, 0.757, 0.0857], ["Ga", 0.4972, 0.0071, 0.0841], ["Ga", 0.7495, 0.2516, 0.0817], ["Ga", 0.4952, 0.5034, 0.0849], ["Ga", 0.7497, 0.7486, 0.0885], ["P", 0.1214, 0.3808, 0.0435], ["P", 0.3813, 0.138, 0.0383], ["P", 0.1284, 0.8746, 0.0386], ["P", 0.3612, 0.6275, 0.0423], ["P", 0.6187, 0.3853, 0.0413], ["P", 0.8775, 0.134, 0.0335], ["P", 0.6372, 0.8774, 0.0476], ["P", 0.863, 0.6277, 0.0454], ["Ga", 0.9835, 0.2959, 0.9952], ["Ga", 0.2618, 0.0009, 0.999], ["Ga", 0.9791, 0.7533, 0.003], ["Ga", 0.2023, 0.5324, 0.001], ["Ga", 0.5154, 0.264, 0.9919], ["Ga", 0.7795, 0.9652, 0.9991], ["Ga", 0.4832, 0.7758, 0.0148], ["Ga", 0.7347, 0.5157, 0.9992], ["O", 0.2851, 0.7548, 0.6927], ["Si", 0.3583, 0.4617, 0.9235], ["O", 0.4817, 0.0773, 0.5427], ["Si", 0.224, 0.4382, 0.8432], ["O", 0.8058, 0.8477, 0.617], ["O", 0.514, 0.6217, 0.5403], ["O", 0.3035, 0.1403, 0.8881], ["O", 0.8815, 0.2589, 0.7314], ["O", 0.0916, 0.3522, 0.7477], ["O", 0.2706, 0.6114, 0.5719], ["O", 0.2811, 0.5463, 0.953], ["Si", 0.5817, 0.682, 0.7609], ["Si", 0.854, 0.5758, 0.5668], ["O", 0.5998, 0.0465, 0.6323], ["O", 0.944, 0.66, 0.6433], ["O", 0.7027, 0.0958, 0.743], ["O", 0.5182, 0.2473, 0.7506], ["O", 0.7776, 0.1686, 0.5934], ["O", 0.4178, 0.9057, 0.9829], ["O", 0.1275, 0.8181, 0.491], ["Si", 0.8476, 0.6168, 0.7774], ["Si", 0.646, 0.6127, 0.6341], ["Si", 0.1755, 0.7162, 0.7236], ["Si", 0.1771, 0.2589, 0.773], ["O", 0.8203, 0.679, 0.4693], ["O", 0.2455, 0.3328, 0.81], ["O", 0.5496, 0.9955, 0.4683], ["O", 0.6861, 0.4498, 0.8936], ["Si", 0.5043, 0.8974, 0.7868], ["Si", 0.155, 0.834, 0.8506], ["O", 0.5176, 0.8896, 0.9124], ["O", 0.7009, 0.1066, 0.5186], ["Si", 0.4085, 0.2129, 0.9118], ["O", 0.1304, 0.6301, 0.4432], ["O", 0.0945, 0.5861, 0.5252], ["O", 0.3987, 0.4188, 0.4508], ["Si", 0.5989, 0.8515, 0.8726], ["Si", 0.5186, 0.9771, 0.9516], ["Si", 0.4634, 0.0148, 0.649], ["Si", 0.9943, 0.5901, 0.8593], ["O", 0.5132, 0.6826, 0.7163], ["O", 0.5583, 0.5056, 0.6499], ["O", 0.4705, 0.6502, 0.7934], ["O", 0.0738, 0.1086, 0.8786], ["O", 0.7517, 0.2023, 0.8893], ["O", 0.6603, 0.5074, 0.455], ["O", 0.6208, 0.2776, 0.6462], ["Si", 0.8167, 0.1195, 0.548], ["Si", 0.8095, 0.847, 0.5669], ["Si", 0.0371, 0.5563, 0.6608], ["O", 0.6244, 0.8248, 0.7696], ["O", 0.9063, 0.2232, 0.5258], ["Si", 0.3245, 0.6667, 0.8023], ["O", 0.4153, 0.8076, 0.5548], ["O", 0.884, 0.0861, 0.8318], ["O", 0.8844, 0.6047, 0.8265], ["O", 0.2825, 0.3938, 0.8871], ["Si", 0.6205, 0.5787, 0.91], ["O", 0.2365, 0.6475, 0.7631], ["O", 0.2738, 0.7898, 0.8253], ["Si", 0.6006, 0.1468, 0.7739], ["Si", 0.1328, 0.529, 0.5752], ["O", 0.7001, 0.6, 0.7705], ["O", 0.1426, 0.5412, 0.6275], ["O", 0.3207, 0.881, 0.4479], ["O", 0.0734, 0.7154, 0.8638], ["O", 0.0527, 0.6044, 0.9764], ["O", 0.5033, 0.0422, 0.7857], ["O", 0.2659, 0.9846, 0.5263], ["O", 0.09, 0.6153, 0.7033], ["O", 0.4558, 0.1119, 0.946], ["Si", 0.5019, 0.3698, 0.6472], ["O", 0.7784, 0.2556, 0.4598], ["Si", 0.5525, 0.7516, 0.5643], ["O", 0.3713, 0.0, 0.6097], ["O", 0.8689, 0.9776, 0.5521], ["O", 0.3966, 0.8588, 0.754], ["O", 0.3979, 0.3667, 0.5313], ["O", 0.4752, 0.8881, 0.6745], ["Si", 0.1572, 0.6704, 0.4921], ["O", 0.9762, 0.5047, 0.5795], ["O", 0.8812, 0.7212, 0.5555], ["O", 0.0805, 0.4743, 0.847], ["Si", 0.782, 0.5413, 0.4795], ["O", 0.7226, 0.6802, 0.671], ["O", 0.4217, 0.1138, 0.6844], ["O", 0.1856, 0.3904, 0.5684], ["O", 0.5275, 0.2314, 0.4801], ["O", 0.3076, 0.6646, 0.4945], ["O", 0.8897, 0.7551, 0.764], ["O", 0.065, 0.3686, 0.9492], ["O", 0.6405, 0.2951, 0.9549], ["Si", 0.1889, 0.0537, 0.9042], ["O", 0.6988, 0.9643, 0.8646], ["O", 0.6517, 0.0109, 0.9667], ["O", 0.9221, 0.0125, 0.7403], ["Si", 0.5639, 0.102, 0.5021], ["Si", 0.7012, 0.155, 0.636], ["Si", 0.4081, 0.2281, 0.7163], ["Si", 0.9486, 0.8643, 0.7346], ["O", 0.8695, 0.4338, 0.9756], ["O", 0.5657, 0.7199, 0.6127], ["O", 0.1827, 0.0621, 0.954], ["O", 0.0693, 0.9289, 0.8248], ["O", 0.4754, 0.5393, 0.9088], ["O", 0.4083, 0.352, 0.6095], ["O", 0.9079, 0.4472, 0.4664], ["O", 0.6673, 0.1771, 0.8173], ["Si", 0.4028, 0.3125, 0.4851], ["Si", 0.8326, 0.1211, 0.7206], ["O", 0.39, 0.326, 0.948], ["O", 0.6584, 0.604, 0.9581], ["O", 0.1348, 0.034, 0.4546], ["O", 0.8835, 0.8588, 0.9752], ["O", 0.0953, 0.8372, 0.7358], ["Si", 0.6544, 0.3056, 0.9052], ["Si", 0.2167, 0.9357, 0.4826], ["O", 0.0968, 0.1532, 0.7962], ["O", 0.2809, 0.2087, 0.7417], ["O", 0.3015, 0.5589, 0.8349], ["O", 0.8703, 0.9117, 0.4415], ["O", 0.5205, 0.2643, 0.8846], ["O", 0.9044, 0.4994, 0.7539], ["Si", 0.3166, 0.3252, 0.5709], ["Si", 0.0309, 0.072, 0.8315], ["Si", 0.9091, 0.2873, 0.48], ["O", 0.4192, 0.3505, 0.6888], ["O", 0.6685, 0.8317, 0.5492], ["Si", 0.3491, 0.0526, 0.5625], ["O", 0.9414, 0.5559, 0.9054], ["Si", 0.749, 0.103, 0.8511], ["O", 0.2868, 0.2231, 0.4788], ["Si", 0.419, 0.7967, 0.7076], ["Si", 0.8404, 0.7584, 0.6549], ["O", 0.2045, 0.9104, 0.8909], ["O", 0.8022, 0.1212, 0.6716], ["Si", 0.9603, 0.3858, 0.7271], ["O", 0.0248, 0.2477, 0.4538], ["Si", 0.3684, 0.6665, 0.5407], ["O", 0.8902, 0.8469, 0.69], ["O", 0.502, 0.8585, 0.8353], ["O", 0.2818, 0.1813, 0.5707], ["Si", 0.9842, 0.4939, 0.948], ["O", 0.9723, 0.4309, 0.6794], ["O", 0.783, 0.5125, 0.5279], ["O", 0.642, 0.7076, 0.8831], ["O", 0.7471, 0.5638, 0.6017]]}, "definitions": "The barrier for holes is the channel's valence edge less the insulator's, and that for electrons is the insulator's conduction edge less the channel's. By our own rule, the glass's valence edge passes over one filled level for every 20 anions, which in oxides usually puts it 0.2 to 0.7 eV under the highest, and with nitrogen can put it further. Its conduction edge passes over up to as many empty levels that are spread over fewer than ten atoms.", "run_times": ["r²SCAN and HSE06 on the channel's crystal in our DFT code (8 atoms): 15 s on 16 vCPUs (AMD EPYC).", "melt, quench and vibrations of the glass with PET-MAD, 6 runs (117 atoms): 2,438 to 2,602 s each on 4 vCPUs (AMD EPYC).", "r²SCAN relaxation of the glass in our DFT code, 6 runs (117 atoms): 114 to 294 s each on 16 vCPUs (AMD EPYC, Intel Xeon).", "levels of the glass in our DFT code, once with HSE06 and twice with dielectric-dependent PBE0, 6 runs (117 atoms): 205 to 374 s each on 16 vCPUs (AMD EPYC, Intel Xeon).", "melt and quench of the insulator on the channel with PET-MAD, 10 runs (235 atoms): 798 to 3,102 s each on 16 vCPUs (AMD EPYC, Intel Xeon).", "r²SCAN relaxation of the stack in our DFT code, 10 runs (235 atoms): 134 to 556 s each on 16 vCPUs (AMD EPYC, Intel Xeon)."]}